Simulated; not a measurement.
{"formula": "Cs2NaMnF6", "space_group": "I4/mmm", "property": "magnetic ground state among collinear orders", "method": {"name": "r²SCAN+U (U = 1.7 eV on Mn)", "program": "dft", "known_error": "On oxides and halides with a U in our tests, it told rightly whether a magnet has a net moment or is an antiferromagnet in 158 of 184, missed measured ordered moments by 0.3 μB on average, and gave an order to 10 of 11 that really have none. Its competing phases and elements may have used one too. Put on one zero, their energies agreed within 0.13 meV per atom in nine of ten, but about one magnetic run in fifty ended in another state."}, "notes": ["The moments are spins alone, and a site's is that within a sphere whose radius is about 0.4 of its atom's shortest bond.", "A label such as F1 counts that element's sites, in the structure's order.", "In our tests on five chlorides and bromides, the gap in r²SCAN with a U was up to 1.5 eV too narrow. We have tested no fluoride, whose gap may be several eV too narrow.", "With a U, an order of the d orbitals can distort a crystal far more than it really does."], "caution": "Some of these results are doubtful; see the notes after them.", "structure": {"cell": {"a": 6.114, "c": 8.894}, "sites": [["Cs", "4d", 0, 0.5, 0.25], ["Na", "2a", 0, 0, 0], ["Mn", "2b", 0, 0, 0.5], ["F", "4e", 0, 0, 0.26], ["F", "8h", 0.2824, 0.2824, 0]], "relaxed_in": "r²SCAN+U (U = 1.7 eV on Mn)", "starting_structure": "a calculated one from the Materials Project"}, "values": {"magnetic_order": "ferromagnetic", "kind_of_order_is_decided_in_this_method": false, "net_moment_μB_per_formula_unit": 4.0, "magnetisation_T": 0.28, "site_moments_μB": {"Mn": 3.32, "F1": 0.06}, "list_of_orders": [{"order": "parallel spins", "energy_meV_per_magnetic_atom": 0}, {"order": "spins opposed in all of the Mn–Mn pairs at 6.11 Å and half at 6.20 Å", "energy_meV_per_magnetic_atom": 0.1}, {"order": "spins opposed in half of the Mn–Mn pairs at 6.11 Å and half at 6.20 Å", "energy_meV_per_magnetic_atom": 0.1}, {"order": "spins opposed in none of the Mn–Mn pairs at 6.11 Å and all at 6.20 Å", "energy_meV_per_magnetic_atom": 0.4}]}, "ground_state": {"method": "r²SCAN+U", "program": "dft", "energy_above_hull_meV_per_atom": 0}, "notes_on_the_results": {"notes": ["By their coarse meshes of k-points, the list's energies can be several meV off.", "The lowest orders that were compared lie within 1 meV per magnetic atom of each other, so in this method the crystal would order only below about 10 K, if at all, unless other pairs of spins couple more strongly.", "The crystal's relaxation began in space group Fm-3m with 10 atoms in the primitive cell, and didn't keep that symmetry.", "The magnetic order is undecided, since the lowest states are too close to rank with confidence. One of them has opposed spins and no net moment, and the values are for another.", "This is the lowest state found from four collinear starts. The list's distances and energies, per Mn, are from rougher runs with fewer k-points, on the structure relaxed from parallel spins. With the full k-points, and relaxed only where that promised a gain, the best other state lies 0.1 meV per Mn higher. The gap depends on the order: in r²SCAN+U and on the same k-points, another state, with opposed spins and no net moment, has a gap that is 0.15 eV wider.", "The electrons with a U may settle in several states, and this is the lowest that a search found in this cell. The orbitals with a U have less symmetry than the starting structure, and the atoms were free to follow. A run that starts from free atoms' orbitals, with high parallel spins, ends instead in a metal. That lies 18 meV per atom above the lowest state that a search of the orbitals finds, with both on a starting guess that a learned potential had relaxed and DFT hadn't."]}}